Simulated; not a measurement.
{"formula": "Rb2BeGeO4", "space_group": "Fddd", "property": "refractive index and optical absorption", "method": {"name": "r²SCAN by independent particles, moved to HSE06's gap, without excitons, local fields, phonons or spin–orbit coupling", "program": "dft", "known_error": "In our tests on 54 crystals with direct gaps over 1.2 eV, it missed the refractive index measured below the gap by 3% on average, while Abbe numbers were about a quarter too high, and absorption near the edge was often only half the measured."}, "notes": ["The remaining notes are on the crystal's structure and ground state.", "The gap in r²SCAN is typically 20 to 30% too narrow, by our tests."], "values": {"refractive_index_at_long_wavelengths": 1.61, "electronic_permittivity": 2.59, "refractive_index_at_589_nm": 1.62, "refractive_index_at_589_nm_by_polarisation": {"along a": 1.66, "along b": 1.61, "along c": 1.6}, "birefringence_at_long_wavelengths": 0.063, "birefringence_at_589_nm": 0.066, "abbe_number": 55, "onset_of_direct_absorption_at_1_per_μm_eV": 5.83, "onset_above_band_gap_eV": 0.42, "onset_of_direct_absorption_at_10_per_μm_eV": 6.63, "direct_absorption_at_589_nm_per_μm": 0, "efficiency_of_an_ideal_solar_cell_0.5_μm_thick_by_direct_absorption_percent": 0.0}, "structure": {"origin_choice": 2, "cell": {"a": 4.634, "b": 11.635, "c": 20.122}, "sites": [["Rb", "16g", 0.125, 0.125, 0.2977], ["Be", "8a", 0.125, 0.125, 0.125], ["Ge", "8b", 0.125, 0.125, 0.625], ["O", "32h", 0.1094, 0.2961, 0.4182]], "relaxed_in": "r²SCAN", "starting_structure": "a calculated one from the Alexandria database"}, "ground_state": {"method": "r²SCAN", "program": "dft", "energy_above_hull_meV_per_atom": 74, "magnetic_order": "none"}, "notes_on_the_results": {"notes": ["Every transition is moved up by 1.04 eV, which makes the least direct gap 5.41 eV, as in HSE06. That is also its band gap.", "The transition across r²SCAN's least direct gap, at Γ, is forbidden or nearly so: its Kane energy 2|p|²/m is under 0.01 eV. The first transition at that point whose mean Kane energy is 1 eV or more lies 0.40 eV higher.", "Direct absorption that is under 1 per μm, but can still matter in a thick piece, begins at the least direct gap of 5.41 eV.", "Some polarisation reaches 1 per μm at 5.81 eV, and at 6.26 eV all of them do, a spread of 0.45 eV. By axis, it is first reached at 6.26 eV along a, 5.83 eV along b and 5.81 eV along c.", "Up to 12 eV, the mean ε₂, smoothed by 0.1 eV, has peaks of 2.0 at 8.5 eV and 2.3 at 9.6 eV.", "The onsets share the error of HSE06's gap. In our tests on crystals other than halides to which it gave 4 to 6 eV, HSE06 missed 14 measured band gaps by 0.4 eV on average, nearly always too narrow, and 28 edges of absorption by as much, either way."]}, "run_times": {"this_property": ["HSE06 single point with band energies (16 atoms, 24 k-points, bands at 1 k-point): 17 s on 16 vCPUs (Intel Xeon).", "r²SCAN single point with independent-particle optics (16 atoms, 81 k-points, 113 bands, k·p interpolation between the k-points): 62 s on 4 vCPUs (Intel Xeon).", "r²SCAN single point with independent-particle optics (16 atoms, 81 k-points, 1 k-point for the optics, 31 empty bands): 22 s on 4 vCPUs (Intel Xeon).", "Together these used 10 vCPU-minutes."]}}